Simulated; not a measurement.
{"formula": "PbCuHgO4", "space_group": "Imma", "property": "band gap", "method": {"name": "HSE06, without phonons or spin–orbit coupling", "program": "dft", "known_error": "In our tests on nine magnetic oxides of copper, HSE06's gap was always wider than the measured one, by 1.4 eV on average."}, "notes": ["Whether the gap is direct is judged in the zone of the magnetic cell, which is twice as large as the crystal's primitive cell and folds its bands.", "Spin–orbit coupling, which is left out, may narrow or close this gap.", "In our tests on 186 insulators with lead, it took 0.3 eV off the gap in the median, and up to 1.4.", "HSE06 with spin–orbit coupling isn't set up here for magnets.", "The remaining notes are on the crystal's structure and ground state.", "r²SCAN binds monovalent Cu in oxides too weakly against divalent Cu and the metal, by about 0.1 eV for each Cu atom in our test against measurement. So it makes Cu₂O unstable against CuO and Cu, though the real one is stable.", "Without a U, r²SCAN can turn an insulating oxide or halide with moments into a metal.", "r²SCAN can give a metal moments that are too large, or that the real one lacks, and can choose the wrong order."], "caution": "The crystal's structure or ground state is in some doubt; see the notes after the results.", "structure": {"cell": {"a": 5.904, "b": 6.544, "c": 9.983}, "sites": [["Pb", "4a", 0, 0, 0], ["Cu", "4c", 0.25, 0.25, 0.25], ["Hg", "4e", 0, 0.25, 0.6725], ["O", "8h", 0, 0.0525, 0.2221], ["O", "8i", 0.2406, 0.25, 0.994]], "relaxed_in": "r²SCAN", "starting_structure": "a calculated one from the Alexandria database"}, "values": {"band_gap_eV": 0.77, "gap_type": "indirect", "least_direct_gap_eV": 0.87, "band_gap_with_spin_orbit_eV": null, "sizes_of_the_largest_moments_within_atomic_spheres_μB": {"Cu": 0.74, "O": 0.12}}, "ground_state": {"method": "r²SCAN", "program": "dft", "energy_above_hull_meV_per_atom": 43, "band_gap_eV": 0.0, "band_gap_with_spin_orbit_eV": 0.0, "magnetic_order": "antiferromagnetic"}, "notes_on_the_results": {"notes": ["The structure was relaxed as a metal's, since r²SCAN leaves it no gap.", "The remaining notes are on the crystal's structure and ground state.", "In its magnetic order, a distortion shifts atoms by up to 0.01 Å, which is averaged out in the structure that is given.", "Spin–orbit coupling takes the ground state's density of states at the Fermi level from 0.07 to 0.20 per eV per atom."]}, "run_times": {"this_property": ["HSE06 single point with band energies, 3 runs (28 atoms, 45 k-points, spin-polarised): from 1.9 min (bands at 5 k-points) to 3.6 min (bands at 8 k-points) on 32 vCPUs (Intel Xeon), summing to 8.1 min.", "PBEsol+U single point, 2 runs (28 atoms, 8 k-points, spin-polarised): 15 to 17 s each on 4 vCPUs (Intel Xeon).", "PBEsol+U search for the lowest filling of the orbitals (28 atoms, 8 k-points, spin-polarised, light settings): 48 s on 4 vCPUs (Intel Xeon).", "Together these used 4.4 vCPU-hours."]}}